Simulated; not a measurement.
{"formula": "Mn2PtO6", "space_group": "P321", "property": "effective masses", "method": {"name": "r²SCAN+U without spin–orbit coupling or phonons, as the bare bands' conductivity masses, averaged over each edge's carriers at 300 K", "program": "The DFT code and BoltzTraP2 26.3.1"}, "notes": ["A carrier's mass is the harmonic mean over directions.", "The distance to the next band is the least at one k-point, among the states within 0.1 eV of the edge.", "A density-of-states mass is that of one band with both spins which would hold as many carriers.", "Spin–orbit coupling on its heavy atoms can change the masses markedly.", "The moments are held in their order, which a real crystal may have lost at 300 K. Another order, even of nearly the same energy, can halve or double a heavy mass.", "These masses can depend strongly on the U, and with the same U two codes differed by a quarter in one of our tests. Real carriers in such a crystal may hop as small polarons, which are left out.", "The remaining notes are on the crystal's structure and ground state.", "In our tests on oxides, the gap in r²SCAN with a U missed measured ones by 0.5 eV on average, and was about as often too wide as too narrow.", "r²SCAN+U can choose the wrong magnetic order, or give one to a crystal that really has none."], "caution": "Some of these results are doubtful; see the notes after them.", "values": {"electron_mass_mₑ": 1.9, "electron_masses_by_direction_mₑ": {"in the ab plane": 2.0, "along c": 1.8}, "electron_density_of_states_mass_mₑ": 2.2, "effective_density_of_conduction_states_at_300_K_per_cm3": 8.4e+19, "conduction_bottom_at": "M", "distance_to_the_next_conduction_band_of_its_spin_eV": 0.05, "distance_to_the_conduction_bottom_of_the_other_spin_eV": 0.23, "hole_mass_mₑ": 6.1, "hole_masses_by_direction_mₑ": {"in the ab plane": 6.5, "along c": 5.5}, "hole_density_of_states_mass_mₑ": 6.0, "effective_density_of_valence_states_at_300_K_per_cm3": 3.7e+20, "valence_top_at": "A", "distance_to_the_next_valence_band_of_its_spin_eV": 0.03, "distance_to_the_valence_top_of_the_other_spin_eV": 0.03}, "structure": {"cell": {"a": 8.405, "c": 4.26}, "sites": [["Mn", "3e", 0.3487, 0, 0], ["Mn", "3f", 0.6822, 0, 0.5], ["Pt", "1a", 0, 0, 0], ["Pt", "2d", "1/3", "2/3", 0.492], ["O", "6g", 0.1064, 0.231, 0.2404], ["O", "6g", 0.1029, 0.5662, 0.2469], ["O", "6g", 0.2198, 0.7836, 0.738]], "relaxed_in": "r²SCAN+U (U = 1.7 eV on Mn)", "starting_structure": "a calculated one from the Alexandria database"}, "ground_state": {"method": "r²SCAN+U", "program": "dft", "energy_above_hull_meV_per_atom": 69, "magnetic_order": "ferrimagnetic"}, "notes_on_the_results": {"notes": ["HSE06 puts the valence top at K, so the holes' masses may differ from these.", "The gap of these bands, 0.63 eV, is well under HSE06's, 1.70, but HSE06 can overstate the gaps of such compounds, so either may be the nearer.", "The remaining notes are on the crystal's structure and ground state.", "Its opposed Mn moments are equal, as in an antiferromagnet, and it counts as ferrimagnetic only because no symmetry relates their sites."], "on_the_method": {"known_error": "We have no test on magnets or on bands as narrow as its holes', whose masses depend strongly on the functional and the U, and whose real carriers often hop as small polarons."}}, "run_times": {"this_property": ["r²SCAN+U single point with band energies, 6 runs (27 atoms, 360 k-points, spin-polarised): from 36 s (bands at 1 k-point) to 3.1 min (bands at 320 k-points) on 16 vCPUs (AMD EPYC), summing to 11 min.", "BoltzTraP2, band interpolation and Boltzmann transport (27 atoms, 19 bands, 324 irreducible k-points): 9 s on 4 vCPUs (Intel Xeon).", "Together these used 3.1 vCPU-hours."]}}